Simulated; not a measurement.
{"material": "amorphous SiO₂/largely crystalline HfO₂ with an oxide layer of 75% Dy and 25% Lu", "family": "dipole layers between amorphous silica and largely crystalline hafnia", "design": {"dopant": "Dy", "codopant": "Lu", "share": 25}, "added_cations_1e14_per_cm2": {"Dy": 5.44, "Lu": 1.81}, "method": "Learned potentials made this structure. NEP89 quenched the two films, and PET-MAD relaxed them, and then, with every mass set to 25 u, melted the middle of the stack at 5000 K, held it at 3200 K for 4.5 ps, cooled it to 1400 K in 9 ps and then to 100 K, and relaxed it. r²SCAN in our DFT code at 500 eV (PAW, Γ point, dipole correction) then relaxed it for up to 12 steps, towards 0.12 eV/Å. Atoms tagged 0 stayed where the potentials put them, and those tagged 2 moved as one body. The undoped stacks' and crystalline oxides' values were calculated beforehand in our DFT code, with the same PAW files. A threshold shift is the vacuum step of a blank, which is the same stack with a layer of HfO₂, less this stack's. The learned potential is poor for open 4f shells, so it melted Y in place of Dy, and only the DFT relaxation tells the two apart. There Dy is trivalent, with its 4f electrons held in the core, so their levels are left out of the gap.", "check_against_measurements": "This method missed its check: for six elements, differences between mean shifts were 0.32 V off, where 0.25 was allowed and predicting no change gives 0.44. That supports a large change's direction, and not its size. The other quantities are unchecked. Measured with Dy alone, in other stacks: about −0.25 V from a 1 nm cap, of which an unknown share reached the interface (Van Elshocht et al., Journal of Vacuum Science and Technology B 27, 209, 2009). No measured shift was compared for Lu.", "limits": "There is no silicon channel, gate metal or fixed charge, and the layer was put at the interface by hand. The potentials have no explicit long-range electrostatics. PET-MAD's energies favour large dipoles more than r²SCAN's do, so it probably exaggerates differences between layers. The slab's free faces can set its gap. The melt's height is fixed by an assumed volume for each oxide, which the added thickness mostly repeats.", "note": "This is one small glass. Its step scatters from glass to glass by 0.6 to 1.2 V, depending on the layer, so only the mean of many is a prediction. A state's shares are as our DFT code divides it among the atoms, and another division would give other shares.", "caution": "Some of these results are doubtful; see the notes after them.", "zero_of_the_shifts": "The blank only adds HfO₂ to HfO₂, which should shift nothing, yet its vacuum step lies 0.26 ± 0.05 V from that of the stack with no layer, for an unknown cause. So the zero of these shifts is unsure by about that much, and those from the blank were mostly more negative than the measured ones.", "threshold_shift_of_all_cells_V": {"mean": -0.38, "standard_error": 0.07, "cells": 128, "mean_from_the_stack_with_no_layer": -0.116}, "r2SCAN": {"vacuum_step_hafnia_less_silica_eV": -1.648, "slab_gap_eV": 4.156, "highest_filled_state_shares": {"O": 0.88, "Si": 0.01, "Hf": 0.01, "Dy": 0.01, "Lu": 0.08}, "lowest_empty_state_shares": {"O": 0.47, "Si": 0.0, "Hf": 0.45, "Dy": 0.07, "Lu": 0.0}, "threshold_shift_V": -0.143, "largest_force_left_eV_per_angstrom": 0.092, "dopants": {"Dy": {"effective_coordination_number": 5.27, "oxygen_bond_angstrom": 2.27, "share_of_its_oxygens_on_Si": 0.36, "share_of_its_oxygens_on_Hf": 0.68}, "Lu": {"effective_coordination_number": 6.01, "oxygen_bond_angstrom": 2.233, "share_of_its_oxygens_on_Si": 0.18, "share_of_its_oxygens_on_Hf": 0.73}}, "Si_O_Si_bridges": 41, "oxygens_on_one_Si": 14, "O_O_bonds": 0}, "structure_from_the_learned_potentials": {"cell_angstrom": [10.5, 10.5, 29.0], "elements": "O O Si O Si O Si O O O O Si O Si O O Si O O O O O O Si O O O O Si O O O Si Si Si O O Si O O Si O Si O O Si Si O O Si O Si Si O Si Si O O O O O O O O O O O Si O O Si Si Hf O O Hf O Hf Hf O O O O O O Hf O Hf O O O O O Hf Hf O Hf Hf O O Hf Hf O O Hf Hf Hf O O Hf O Hf O O O O O O Hf Hf O O O Hf O Hf O O O O O O O O O O O O Hf O O O Hf Hf O O O O Dy Dy O O O Dy O O Lu O Dy Lu O O Dy Dy", "tags": "11100011000100101010111111001111011110100100110001010000101110011011010122222211221222221121222212211121121121211122221212121121112111112112112111111111111111111111", "positions_angstrom": [[4.324, 2.425, 9.599], [2.161, 7.68, 13.685], [0.564, 6.193, 10.726], [10.055, 2.446, 8.927], [4.059, 4.326, 5.977], [10.076, 6.903, 7.769], [3.004, 7.095, 12.373], [6.962, 3.113, 10.558], [9.13, 8.247, 5.89], [6.52, 6.773, 7.732], [8.006, 0.011, 5.822], [4.67, 9.029, 10.726], [5.602, 4.932, 5.911], [1.937, 6.441, 5.669], [1.255, 7.24, 9.698], [5.473, 0.71, 6.56], [8.331, 4.952, 14.198], [7.048, 4.171, 7.964], [7.472, 7.192, 12.351], [9.766, 10.467, 7.675], [9.071, 0.377, 10.152], [5.576, 7.986, 9.876], [4.357, 10.163, 9.585], [3.53, 1.017, 9.401], [4.987, 4.749, 9.575], [9.733, 6.828, 11.326], [3.003, 5.303, 5.131], [2.064, 6.485, 7.294], [9.182, 0.405, 11.765], [7.818, 4.159, 12.884], [2.149, 3.678, 9.349], [1.714, 6.045, 11.903], [3.913, 1.186, 6.404], [8.15, 6.856, 10.942], [6.604, 4.37, 9.581], [5.247, 9.765, 12.014], [4.204, 6.179, 12.845], [9.46, 9.825, 6.185], [7.464, 5.562, 10.251], [7.665, 1.368, 8.017], [1.809, 9.397, 5.926], [8.111, 7.933, 9.715], [6.841, 5.403, 6.908], [6.835, 9.361, 7.936], [0.974, 6.482, 16.076], [0.645, 3.305, 9.879], [6.793, 7.977, 8.791], [0.389, 10.054, 5.401], [3.007, 0.001, 5.694], [6.225, 2.388, 16.721], [3.948, 2.685, 5.685], [3.74, 3.85, 8.967], [1.074, 7.456, 8.13], [0.328, 6.162, 5.364], [9.141, 1.09, 8.691], [9.542, 6.713, 6.242], [2.567, 1.042, 13.07], [3.537, 4.511, 7.458], [6.406, 6.385, 18.015], [8.515, 1.788, 12.264], [0.047, 4.79, 10.109], [3.166, 1.264, 7.849], [1.465, 8.93, 7.489], [0.845, 2.652, 11.374], [3.341, 8.2, 11.251], [2.218, 7.992, 5.164], [0.291, 0.28, 12.225], [7.259, 2.812, 12.145], [8.254, 5.712, 6.129], [2.245, 0.83, 10.372], [6.946, 0.243, 7.066], [1.58, 1.245, 11.8], [9.797, 8.905, 23.432], [2.793, 2.408, 21.863], [8.042, 4.812, 23.858], [8.046, 0.998, 22.343], [9.791, 2.41, 21.86], [4.544, 0.998, 22.346], [1.232, 5.86, 14.27], [7.974, 1.595, 20.143], [2.794, 7.656, 21.846], [1.045, 10.05, 23.864], [7.622, 1.78, 16.208], [8.048, 10.054, 23.864], [9.795, 5.128, 22.044], [6.296, 8.907, 23.436], [6.294, 10.383, 22.054], [1.047, 6.244, 22.326], [0.556, 1.425, 15.341], [1.06, 3.645, 19.618], [4.542, 10.053, 23.869], [9.966, 6.307, 18.076], [9.8, 7.656, 21.844], [2.796, 3.661, 23.444], [6.294, 3.664, 23.439], [8.043, 2.368, 23.815], [2.666, 7.596, 19.752], [9.793, 3.662, 23.442], [9.796, 10.382, 22.048], [1.156, 9.406, 16.658], [4.191, 10.342, 17.446], [10.155, 7.965, 16.529], [4.546, 2.366, 23.82], [9.196, 3.577, 18.264], [6.039, 2.314, 19.7], [1.045, 0.997, 22.342], [1.145, 4.995, 18.067], [1.026, 6.316, 20.194], [1.045, 7.608, 23.802], [9.861, 2.348, 19.684], [1.045, 4.806, 23.86], [8.122, 8.314, 13.855], [4.643, 5.888, 16.051], [4.571, 3.674, 19.808], [6.295, 5.129, 22.038], [8.048, 7.614, 23.797], [6.29, 2.409, 21.859], [2.797, 5.126, 22.046], [2.819, 2.523, 19.587], [8.046, 6.247, 22.324], [4.513, 1.124, 20.199], [4.546, 4.81, 23.86], [3.048, 9.236, 18.673], [2.795, 8.905, 23.434], [1.086, 1.149, 20.189], [1.037, 10.208, 18.525], [1.041, 2.363, 23.817], [1.0, 8.854, 20.032], [6.428, 3.61, 17.838], [0.672, 3.744, 16.562], [6.297, 7.659, 21.845], [2.537, 4.371, 14.502], [4.517, 6.713, 20.105], [2.604, 1.187, 17.981], [2.661, 6.324, 18.217], [6.999, 5.77, 14.714], [4.549, 7.613, 23.797], [9.672, 8.929, 18.32], [9.913, 7.526, 19.753], [2.795, 10.381, 22.05], [8.102, 6.742, 20.181], [8.256, 7.44, 16.106], [4.546, 6.245, 22.325], [9.628, 2.366, 16.412], [5.598, 1.305, 17.836], [8.689, 4.045, 15.513], [10.006, 8.759, 14.645], [8.452, 9.728, 12.542], [4.895, 4.747, 14.281], [2.459, 2.623, 15.9], [10.125, 1.175, 18.043], [5.956, 2.312, 12.957], [3.698, 0.029, 15.525], [5.205, 0.382, 13.749], [5.571, 8.926, 17.7], [6.472, 9.101, 14.619], [4.55, 5.208, 18.128], [5.039, 2.748, 15.662], [1.376, 10.011, 14.497], [6.053, 7.502, 16.122], [2.926, 3.75, 17.827], [9.728, 5.752, 13.897], [8.109, 5.259, 17.353], [6.3, 7.843, 19.566]]}, "structure_after_r2SCAN": {"cell_angstrom": [10.5, 10.5, 29.0], "elements": "O O Si O Si O Si O O O O Si O Si O O Si O O O O O O Si O O O O Si O O O Si Si Si O O Si O O Si O Si O O Si Si O O Si O Si Si O Si Si O O O O O O O O O O O Si O O Si Si Hf O O Hf O Hf Hf O O O O O O Hf O Hf O O O O O Hf Hf O Hf Hf O O Hf Hf O O Hf Hf Hf O O Hf O Hf O O O O O O Hf Hf O O O Hf O Hf O O O O O O O O O O O O Hf O O O Hf Hf O O O O Dy Dy O O O Dy O O Lu O Dy Lu O O Dy Dy", "tags": "11100011000100101010111111001111011110100100110001010000101110011011010122222211221222221121222212211121121121211122221212121121112111112112112111111111111111111111", "positions_angstrom": [[4.25, 2.426, 9.642], [2.046, 7.641, 13.589], [0.486, 6.198, 10.669], [10.055, 2.446, 8.927], [4.059, 4.326, 5.977], [10.076, 6.903, 7.769], [2.915, 7.074, 12.293], [6.905, 3.05, 10.421], [9.13, 8.247, 5.89], [6.52, 6.773, 7.732], [8.006, 0.011, 5.822], [4.596, 9.008, 10.663], [5.602, 4.932, 5.911], [1.937, 6.441, 5.669], [1.202, 7.274, 9.701], [5.473, 0.71, 6.56], [8.11, 4.891, 14.016], [7.048, 4.171, 7.964], [7.396, 7.2, 12.342], [9.766, 10.467, 7.675], [9.036, 0.388, 10.138], [5.553, 7.982, 9.853], [4.273, 10.128, 9.517], [3.485, 1.008, 9.399], [4.955, 4.751, 9.573], [9.676, 6.812, 11.33], [3.003, 5.303, 5.131], [2.064, 6.485, 7.294], [9.114, 0.507, 11.739], [7.512, 4.242, 12.672], [2.113, 3.728, 9.332], [1.642, 5.997, 11.825], [3.913, 1.186, 6.404], [8.097, 6.841, 10.941], [6.568, 4.371, 9.546], [5.118, 9.788, 11.94], [4.128, 6.16, 12.728], [9.46, 9.825, 6.185], [7.419, 5.554, 10.241], [7.665, 1.368, 8.017], [1.809, 9.397, 5.926], [8.098, 7.927, 9.725], [6.841, 5.403, 6.908], [6.835, 9.361, 7.936], [0.726, 6.389, 15.877], [0.614, 3.339, 9.847], [6.793, 7.977, 8.791], [0.389, 10.054, 5.401], [3.007, 0.001, 5.694], [5.932, 2.266, 16.461], [3.948, 2.685, 5.685], [3.708, 3.853, 8.972], [1.074, 7.456, 8.13], [0.328, 6.162, 5.364], [9.141, 1.09, 8.691], [9.542, 6.713, 6.242], [2.492, 1.106, 13.044], [3.537, 4.511, 7.458], [6.107, 6.352, 17.742], [8.511, 1.934, 12.2], [-0.025, 4.812, 10.027], [3.166, 1.264, 7.849], [1.465, 8.93, 7.489], [0.814, 2.712, 11.355], [3.261, 8.171, 11.168], [2.218, 7.992, 5.164], [0.216, 0.329, 12.187], [7.141, 2.799, 12.013], [8.254, 5.712, 6.129], [2.184, 0.835, 10.359], [6.946, 0.243, 7.066], [1.513, 1.291, 11.767], [9.433, 8.927, 23.148], [2.429, 2.43, 21.58], [7.678, 4.834, 23.575], [7.682, 1.02, 22.06], [9.428, 2.432, 21.577], [4.18, 1.02, 22.063], [1.046, 5.776, 14.076], [7.618, 1.573, 19.878], [2.43, 7.677, 21.563], [0.681, 10.072, 23.58], [7.323, 1.648, 15.956], [7.684, 10.076, 23.581], [9.432, 5.15, 21.76], [5.932, 8.928, 23.152], [5.93, 10.404, 21.771], [0.683, 6.265, 22.043], [0.296, 1.293, 15.12], [0.708, 3.619, 19.288], [4.178, 10.075, 23.586], [9.604, 6.236, 17.774], [9.436, 7.678, 21.56], [2.432, 3.683, 23.161], [5.931, 3.686, 23.156], [7.679, 2.39, 23.532], [2.314, 7.563, 19.487], [9.43, 3.684, 23.159], [9.433, 10.404, 21.764], [0.914, 9.295, 16.476], [3.849, 10.3, 17.261], [9.89, 7.9, 16.287], [4.182, 2.388, 23.536], [8.833, 3.513, 17.964], [5.689, 2.299, 19.426], [0.681, 1.019, 22.059], [0.832, 4.961, 17.722], [0.67, 6.29, 19.916], [0.681, 7.629, 23.519], [9.505, 2.329, 19.393], [0.682, 4.828, 23.576], [7.889, 8.474, 13.761], [4.345, 5.812, 15.794], [4.232, 3.66, 19.533], [5.931, 5.151, 21.755], [7.684, 7.635, 23.514], [5.926, 2.43, 21.576], [2.433, 5.148, 21.762], [2.463, 2.516, 19.3], [7.682, 6.268, 22.041], [4.157, 1.115, 19.91], [4.183, 4.832, 23.577], [2.724, 9.254, 18.535], [2.431, 8.926, 23.151], [0.743, 1.141, 19.921], [0.695, 10.169, 18.299], [0.677, 2.385, 23.533], [0.63, 8.805, 19.771], [6.09, 3.544, 17.516], [0.379, 3.642, 16.268], [5.933, 7.681, 21.562], [2.334, 4.294, 14.274], [4.176, 6.691, 19.831], [2.254, 1.168, 17.715], [2.337, 6.297, 17.955], [6.78, 5.595, 14.713], [4.185, 7.634, 23.514], [9.337, 8.875, 18.038], [9.553, 7.466, 19.464], [2.431, 10.402, 21.767], [7.745, 6.716, 19.921], [7.964, 7.523, 15.792], [4.182, 6.267, 22.042], [9.349, 2.248, 16.134], [5.297, 1.224, 17.598], [8.439, 3.866, 15.233], [9.841, 8.708, 14.421], [8.273, 9.9, 12.494], [4.7, 4.624, 14.086], [2.175, 2.513, 15.623], [9.776, 1.104, 17.802], [5.846, 2.262, 12.793], [3.363, -0.058, 15.357], [4.946, 0.443, 13.658], [5.199, 8.855, 17.445], [6.165, 9.166, 14.486], [4.224, 5.192, 17.874], [4.751, 2.548, 15.367], [1.233, 9.908, 14.34], [5.725, 7.472, 15.852], [2.619, 3.719, 17.527], [9.55, 5.609, 13.758], [7.754, 5.171, 16.998], [5.954, 7.814, 19.29]]}, "notes_on_the_results": {"known_limit": "Where our DFT code holds a lanthanide's 4f shell in the core, it uses pslibrary's PAW files with an added f projector. That projector was set by agreement with VASP, so a repeat in VASP isn't wholly independent. "}, "run_times": ["melt and quench of 2 cells with the learned potential PET-MAD, 64 runs (164 atoms): 1,991 to 6,834 s each on 4 vCPUs (AMD EPYC, Intel Xeon).", "r²SCAN relaxation in our DFT code, 128 runs (164 atoms): 151 to 884 s each on 16 vCPUs (AMD EPYC, Intel Xeon).", "HSE06 single point in our DFT code, 4 runs (164 atoms): 485 to 964 s each on 16 vCPUs (AMD EPYC, Intel Xeon)."]}